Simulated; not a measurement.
{"layers_of": "Al(CH3)", "formula": "AlCH3", "series": "Only the coverage changes.", "face": "CoAl(110)", "about": "Part of a network of reactions for the thermal atomic layer deposition of CoAl on itself. The slab was cut from the crystal at rev-vdW-DF2's lattice (a = 2.839 Å), and is 6.2 Å thick, with its lowest 50% of atoms held and Al and Co outermost. It's the face that NiAl and RhAl have lowest in rev-vdW-DF2, and its surface energy is 5% above that of CoAl's own lowest, (210), at the middle of the film's range of chemical potentials. In rev-vdW-DF2's tests of this slab with Cl, CO and an adatom, a finer k-mesh than the energies' moved an energy of adsorption by up to 0.02 eV (0.8%), a wider cell (where the site was the same) by 0.006 eV (0.3%), and more held layers by 0.04 eV (1.9%), where the percentages are of those energies' mean size. The clean slab has no moment in rev-vdW-DF2, but r²SCAN+rVV10 has a magnetic state that is 41 meV an atom lower, which isn't used.", "method": "Plane-wave PAW DFT in our DFT code. rev-vdW-DF2 made the structures and vibrations, from starts that learned potentials proposed, and r²SCAN+rVV10, optB88-vdW and RPBE are single points on those structures. optB88-vdW is close kin to rev-vdW-DF2, so their agreement shows little. RPBE has no dispersion, so it binds large fragments too weakly, to the slab and to each other. A star marks what is adsorbed. Energies are electronic, with no zero-point energy unless they say so. PET-MAD ran with D3 dispersion. The slab is Al32Co32, with its lowest 32 atoms held, in a cell of 0.91 nm² by 25 Å, with a dipole correction. Its k-mesh is 2×2 shifted for structures and 3×3 shifted for energies, which are extrapolated from a Gaussian smearing of 0.2 eV. Each energy had a search for lower electronic states. rev-vdW-DF2's also tested for a magnet, and the other methods have spin only where it found one. Each layer is the lowest that was found with every copy whole and touching the slab, and with no atom of the slab over about 1.8 Å from its site. It has to repeat with the cell, so an order that doesn't fit is missed. Copies may not come within bonding distance, of about 1.25 single bonds, except by metal, Si or B atoms, or as bare P. Nothing here tests a layer against breaking up, or against a compound of the film.", "known_errors": ["Against 9 binding energies of H, O and small molecules on Ru, Rh and Ir, derived from measurements, the mean absolute error was 0.33 eV (29% of the mean size) in rev-vdW-DF2, 0.49 (43%) in r²SCAN+rVV10, 0.33 (29%) in optB88-vdW and 0.29 (25%) in RPBE. In rev-vdW-DF2, all of them were too strong. RPBE's error is mostly that of NH₃ and two alkanes, which it binds too weakly or not at all. In rev-vdW-DF2, 7 differences between them of over 0.2 eV (0.61 on average) were 25% off, and 100% had the right sign. So rev-vdW-DF2 missed our pass mark (0.2 eV and 25%, with differences under 50% off and 85% right in sign). Trends between faces are barely tested. No measured case had a halogen, a precursor or a large ligand, or was on Mo or a compound.", "Against the 7 densest layers seen in vacuum on Ru and Rh, the mean absolute error was 0.10 of a layer (17% of the mean size) in rev-vdW-DF2, 0.14 (23%) in r²SCAN+rVV10, 0.10 (17%) in optB88-vdW and 0.08 (14%) in RPBE. Ours end where one more molecule binds by under 30 kT, partly at assumed temperatures, and Cl's and Br's were 56% and 31% too dense in rev-vdW-DF2, though slow sticking may limit the measured ones. Against 2 measured falls of binding with coverage on Ru, the mean absolute error was 0.18 eV (41% of the mean size) in rev-vdW-DF2, 0.15 (34%) in r²SCAN+rVV10, 0.18 (40%) in optB88-vdW and 0.07 (16%) in RPBE. So rev-vdW-DF2 met our pass mark (20% in the layers, and 0.2 eV and 50% in the falls). No measured case was of a large ligand, or on Mo or a compound.", "For 42 random fragments and faces, a search twice as long from another seed differed by 0.010 eV a copy on average over 216 counts (4% of their mean change with coverage), and 0.24 at worst, where no atom of the slab had moved by over 0.8 Å. Where one had, it was 0.037 eV a copy on average over 69 counts (11% of their mean change with coverage), and 0.23 at worst.", "In 54 random cases with no spin in the narrower cells, VASP's r²SCAN+rVV10 gave the changes in a copy's mean energy with coverage within 0.011 eV of this program's on average (2.4% of their mean size), and 0.05 eV at worst."], "search": "At each count the learned potential PET-MAD began 64 to 96 relaxations, of ordered and random arrangements and of changes to the lowest. Another learned potential also ranked the lowest, with short anneals. DFT relaxed up to 7 of each count, and a lower one may exist.", "reaction": "Al(solid) + CH4(g) → Al(CH3)* + 0.5 H2(g)", "how_to_read": "A further copy's energy is the mean for those added since the row before. Structures have z from the clean slab's highest atom, and leave out H. Distances between copies leave out H. Only the last listed copy vibrates, with everything else still, and it needn't be a typical one.", "clean_face_in_rev-vdW-DF2": {"sides_Å": [[9.83, 0.0], [-3.28, 9.27]], "repeats_of_its_smallest_cell": 8, "work_function_eV": 5.0, "highest_atoms_Å": "Al 4.92 6.95 -2.12; Al 0.00 6.95 -2.12; Al 3.28 4.64 -2.12; Al 6.56 2.32 -2.12; Al -1.64 4.64 -2.12; Al 1.64 2.32 -2.12; Al 1.64 9.27 -2.12; Al -3.28 9.27 -2.12; Co 5.74 4.64 -2.14; Co 0.82 4.64 -2.14; Co 4.10 2.32 -2.14; Co 4.10 9.27 -2.14; Co -0.82 2.32 -2.14; Co -0.82 9.27 -2.14; Co 2.46 6.95 -2.14; Co -2.46 6.95 -2.14; Al 6.56 5.80 0.00; Al 1.64 5.79 0.00; Al 4.92 3.48 0.00; Al 8.19 1.16 0.00; Al 0.00 3.48 0.00; Al 3.28 1.16 0.00; Al 3.28 8.11 0.00; Al -1.64 8.11 0.00; Co 4.10 5.80 -0.20; Co -0.82 5.80 -0.20; Co 2.46 3.48 -0.20; Co 5.74 1.16 -0.20; Co 7.37 3.48 -0.20; Co 0.82 1.16 -0.20; Co 0.82 8.11 -0.20; Co 5.73 8.11 -0.20"}, "layers": [{"copies": 1, "per_nm²": 1.1, "each_further_copy_eV": {"rev-vdW-DF2": -0.93, "r²SCAN+rVV10": -1.01, "optB88-vdW": -1.01, "RPBE": -0.63, "range": "0.38 eV, 42% of their mean size (0.08 eV without RPBE)", "signs": "agree"}, "in_rev-vdW-DF2": {"copies_by_their_bonds": {"Al to 2 Al and 2 Co": 1}, "bonds_to_the_slab_Å": {"Al–Al": "2.78", "Al–Co": "2.37"}, "mean_bader_charge_e": 0.9, "work_function_eV": 4.72, "largest_move_of_a_slab_atom_Å": 0.1, "the_last_copy's_wavenumbers_cm-1": "41 61 74 134 181 241 615 626 646 1166 1392 1393 2933 3010 3019", "structure_Å": "Al 1.64 2.32 1.77; C 1.66 2.32 3.73"}}, {"copies": 2, "per_nm²": 2.2, "each_further_copy_eV": {"rev-vdW-DF2": -1.03, "r²SCAN+rVV10": -1.16, "optB88-vdW": -1.11, "RPBE": -0.68, "range": "0.48 eV, 48% of their mean size (0.13 eV without RPBE)", "signs": "agree"}, "mean_of_all_copies_eV": {"rev-vdW-DF2": -0.98, "r²SCAN+rVV10": -1.08, "optB88-vdW": -1.06, "RPBE": -0.65}, "in_rev-vdW-DF2": {"copies_by_their_bonds": {"Al to 2 Al and 2 Co": 2}, "bonds_to_the_slab_Å": {"Al–Al": "2.80", "Al–Co": "2.32 to 2.42"}, "to_the_nearest_other_copy_Å": "3.19", "mean_bader_charge_e": 0.94, "work_function_eV": 4.56, "largest_move_of_a_slab_atom_Å": 0.19, "the_last_copy's_wavenumbers_cm-1": "70 98 113 169 180 250 613 635 641 1166 1391 1396 2935 3012 3017", "structure_Å": "Al 5.02 7.10 1.81; C 5.15 7.26 3.76; Al 3.18 4.49 1.81; C 3.05 4.32 3.76"}}, {"copies": 3, "per_nm²": 3.3, "each_further_copy_eV": {"rev-vdW-DF2": -1.0, "r²SCAN+rVV10": -1.08, "optB88-vdW": -1.08, "RPBE": -0.59, "range": "0.49 eV, 52% of their mean size (0.08 eV without RPBE)", "signs": "agree"}, "mean_of_all_copies_eV": {"rev-vdW-DF2": -0.99, "r²SCAN+rVV10": -1.08, "optB88-vdW": -1.07, "RPBE": -0.63}, "in_rev-vdW-DF2": {"copies_by_their_bonds": {"Al to 2 Al and 2 Co": 3}, "bonds_to_the_slab_Å": {"Al–Al": "2.76 to 2.80", "Al–Co": "2.31 to 2.42"}, "to_the_nearest_other_copy_Å": "3.20 to 4.04", "mean_bader_charge_e": 0.91, "work_function_eV": 4.45, "largest_move_of_a_slab_atom_Å": 0.19, "the_last_copy's_wavenumbers_cm-1": "66 75 83 144 189 245 605 626 637 1164 1391 1392 2923 2999 3011", "structure_Å": "Al 5.03 7.10 1.79; C 5.13 7.28 3.75; Al 3.18 4.49 1.81; C 3.06 4.31 3.76; Al 1.64 9.30 1.75; C 1.63 9.30 3.71"}}, {"copies": 4, "per_nm²": 4.4, "each_further_copy_eV": {"rev-vdW-DF2": -1.1, "r²SCAN+rVV10": -1.23, "optB88-vdW": -1.19, "RPBE": -0.65, "range": "0.58 eV, 56% of their mean size (0.13 eV without RPBE)", "signs": "agree"}, "mean_of_all_copies_eV": {"rev-vdW-DF2": -1.02, "r²SCAN+rVV10": -1.12, "optB88-vdW": -1.1, "RPBE": -0.64}, "in_rev-vdW-DF2": {"copies_by_their_bonds": {"Al to 2 Al and 2 Co": 4}, "bonds_to_the_slab_Å": {"Al–Al": "2.78 to 2.81", "Al–Co": "2.31 to 2.42"}, "to_the_nearest_other_copy_Å": "3.21", "mean_bader_charge_e": 0.93, "work_function_eV": 4.38, "largest_move_of_a_slab_atom_Å": 0.19, "the_last_copy's_wavenumbers_cm-1": "78 99 112 170 186 252 606 632 634 1165 1389 1395 2930 3005 3009", "structure_Å": "Al 1.77 2.45 1.79; C 1.92 2.60 3.75; Al 6.43 2.18 1.79; C 6.29 2.01 3.75; Al -1.56 4.81 1.79; C -1.47 5.02 3.74; Al 6.47 9.10 1.79; C 6.37 8.90 3.74"}}, {"copies": 5, "per_nm²": 5.5, "each_further_copy_eV": {"rev-vdW-DF2": -0.92, "r²SCAN+rVV10": -1.02, "optB88-vdW": -1.0, "RPBE": -0.39, "range": "0.63 eV, 76% of their mean size (0.10 eV without RPBE)", "signs": "agree"}, "mean_of_all_copies_eV": {"rev-vdW-DF2": -1.0, "r²SCAN+rVV10": -1.1, "optB88-vdW": -1.08, "RPBE": -0.59}, "in_rev-vdW-DF2": {"copies_by_their_bonds": {"Al to 2 Al and 2 Co": 5}, "bonds_to_the_slab_Å": {"Al–Al": "2.77 to 2.89", "Al–Co": "2.29 to 2.44"}, "to_the_nearest_other_copy_Å": "3.09 to 3.20", "contacts_of_bonding_length_between_copies": {"Al–Al": 2}, "mean_bader_charge_e": 0.93, "work_function_eV": 4.3, "largest_move_of_a_slab_atom_Å": 0.21, "the_last_copy's_wavenumbers_cm-1": "77 104 116 174 189 255 600 631 633 1163 1390 1394 2923 2995 3007", "structure_Å": "Al 6.65 9.43 1.78; C 6.74 9.63 3.74; Al 8.28 4.57 1.87; C 8.48 4.42 3.83; Al 6.37 2.16 1.79; C 6.03 1.95 3.72; Al 0.15 7.16 1.79; C 0.36 7.47 3.72; Al 4.80 6.82 1.79; C 4.69 6.64 3.75"}}, {"copies": 6, "per_nm²": 6.6, "each_further_copy_eV": {"rev-vdW-DF2": -0.94, "r²SCAN+rVV10": -1.08, "optB88-vdW": -1.04, "RPBE": -0.33, "range": "0.75 eV, 88% of their mean size (0.14 eV without RPBE)", "signs": "agree"}, "mean_of_all_copies_eV": {"rev-vdW-DF2": -0.99, "r²SCAN+rVV10": -1.1, "optB88-vdW": -1.07, "RPBE": -0.54}, "in_rev-vdW-DF2": {"copies_by_their_bonds": {"Al to 2 Al and 2 Co": 6}, "bonds_to_the_slab_Å": {"Al–Al": "2.77 to 2.86", "Al–Co": "2.28 to 2.44"}, "to_the_nearest_other_copy_Å": "3.09", "contacts_of_bonding_length_between_copies": {"Al–Al": 4}, "mean_bader_charge_e": 0.94, "work_function_eV": 4.23, "largest_move_of_a_slab_atom_Å": 0.2, "the_last_copy's_wavenumbers_cm-1": "63 135 160 176 186 264 597 624 637 1161 1392 1395 2926 2995 3011", "structure_Å": "Al 6.51 9.31 1.86; C 6.38 9.42 3.83; Al 8.24 4.60 1.86; C 8.38 4.48 3.83; Al 6.37 2.15 1.79; C 6.04 1.93 3.72; Al 1.83 2.49 1.79; C 2.16 2.70 3.72; Al 0.15 7.15 1.79; C 0.33 7.49 3.72; Al 4.77 6.75 1.79; C 4.59 6.42 3.72"}}, {"copies": 7, "per_nm²": 7.7, "each_further_copy_eV": {"rev-vdW-DF2": -0.28, "r²SCAN+rVV10": -0.55, "optB88-vdW": -0.34, "RPBE": 0.62, "range": "1.17 eV, 261% of their mean size (0.27 eV without RPBE)", "signs": "differ, but only by RPBE's"}, "mean_of_all_copies_eV": {"rev-vdW-DF2": -0.89, "r²SCAN+rVV10": -1.02, "optB88-vdW": -0.97, "RPBE": -0.38}, "in_rev-vdW-DF2": {"copies_by_their_bonds": {"Al to 2 Al and 2 Co": 7}, "bonds_to_the_slab_Å": {"Al–Al": "2.69 to 2.96", "Al–Co": "2.29 to 2.44"}, "to_the_nearest_other_copy_Å": "2.86 to 3.08", "contacts_of_bonding_length_between_copies": {"Al–Al": 6}, "work_function_eV": 4.14, "largest_move_of_a_slab_atom_Å": 0.19, "the_last_copy's_wavenumbers_cm-1": "139 181 195 249 257 274 598 610 654 1170 1391 1400 2940 3013 3024", "structure_Å": "Al 3.11 4.46 1.78; C 2.68 4.33 3.70; Al 1.82 9.14 1.82; C 2.40 8.72 3.68; Al -3.17 9.50 1.78; C -3.20 9.97 3.69; Al -0.16 7.08 1.82; C -0.59 7.47 3.72; Al -1.49 4.53 1.84; C -1.11 4.26 3.77; Al 4.97 6.92 1.86; C 5.27 6.71 3.81; Al 6.39 2.42 1.82; C 5.89 2.68 3.73"}}, {"copies": 8, "per_nm²": 8.8, "each_further_copy_eV": {"rev-vdW-DF2": -0.03, "r²SCAN+rVV10": -0.16, "optB88-vdW": -0.08, "RPBE": 0.91, "range": "1.07 eV, 363% of their mean size (0.13 eV without RPBE)", "signs": "differ, but only by RPBE's"}, "mean_of_all_copies_eV": {"rev-vdW-DF2": -0.78, "r²SCAN+rVV10": -0.91, "optB88-vdW": -0.86, "RPBE": -0.22}, "in_rev-vdW-DF2": {"copies_by_their_bonds": {"Al to 2 Al and 2 Co": 8}, "bonds_to_the_slab_Å": {"Al–Al": "2.72 to 2.91", "Al–Co": "2.35"}, "to_the_nearest_other_copy_Å": "2.86", "contacts_of_bonding_length_between_copies": {"Al–Al": 8}, "mean_bader_charge_e": 0.98, "work_function_eV": 4.13, "largest_move_of_a_slab_atom_Å": 0.15, "the_last_copy's_wavenumbers_cm-1": "158 182 233 256 260 273 585 612 636 1162 1396 1397 2965 3035 3058", "structure_Å": "Al 1.51 2.41 1.82; C 1.10 2.71 3.74; Al -3.15 9.18 1.82; C -2.74 8.90 3.75; Al -1.77 4.73 1.82; C -2.18 5.02 3.74; Al 4.79 0.09 1.82; C 4.38 0.39 3.74; Al 4.79 7.05 1.82; C 4.38 7.34 3.74; Al 0.13 6.86 1.82; C 0.53 6.58 3.75; Al 6.69 2.23 1.82; C 7.09 1.95 3.75; Al 3.41 4.55 1.82; C 3.81 4.27 3.75"}}, {"copies": 9, "per_nm²": 9.9, "each_further_copy_eV": {"rev-vdW-DF2": 2.69, "r²SCAN+rVV10": 2.62, "optB88-vdW": 2.73, "RPBE": 3.74, "range": "1.12 eV, 38% of their mean size (0.11 eV without RPBE)", "signs": "agree"}, "mean_of_all_copies_eV": {"rev-vdW-DF2": -0.39, "r²SCAN+rVV10": -0.52, "optB88-vdW": -0.46, "RPBE": 0.22}, "in_rev-vdW-DF2": {"copies_by_their_bonds": {"Al to 2 Al and 2 Co": 9}, "bonds_to_the_slab_Å": {"Al–Al": "2.60 to 3.03", "Al–Co": "2.33 to 2.76"}, "to_the_nearest_other_copy_Å": "2.59 to 2.78", "contacts_of_bonding_length_between_copies": {"Al–Al": 12}, "work_function_eV": 4.12, "largest_move_of_a_slab_atom_Å": 0.25, "the_last_copy's_wavenumbers_cm-1": "180 197 231 282 304 355 566 616 668 1174 1408 1417 2992 3056 3107", "structure_Å": "Al 3.36 4.59 1.77; C 4.11 4.34 3.57; Al -1.66 4.48 1.93; C -1.33 4.50 3.92; Al 9.72 0.24 1.81; C 9.07 0.75 3.58; Al 1.56 9.28 1.82; C 1.22 9.20 3.78; Al 1.71 2.33 1.82; C 1.76 2.32 3.82; Al 6.50 2.28 1.88; C 6.36 2.39 3.88; Al -2.44 6.95 2.00; C -1.71 7.73 3.72; Al 0.27 6.84 1.82; C 1.36 6.07 3.27; Al 4.81 6.91 1.90; C 4.37 7.36 3.81"}}, {"copies": 10, "per_nm²": 11.0, "each_further_copy_eV": {"rev-vdW-DF2": 3.19, "r²SCAN+rVV10": 3.27, "optB88-vdW": 3.27, "RPBE": 4.23, "range": "1.04 eV, 30% of their mean size (0.08 eV without RPBE)", "signs": "agree"}, "mean_of_all_copies_eV": {"rev-vdW-DF2": -0.04, "r²SCAN+rVV10": -0.14, "optB88-vdW": -0.08, "RPBE": 0.62}, "in_rev-vdW-DF2": {"copies_by_their_bonds": {"Al to 2 Al and 2 Co": 7, "Al to 1 Al and 2 Co": 3}, "bonds_to_the_slab_Å": {"Al–Al": "2.53 to 3.04", "Al–Co": "2.33 to 2.64"}, "to_the_nearest_other_copy_Å": "2.17 to 2.78", "contacts_of_bonding_length_between_copies": {"Al–Al": 15, "Al–C": 3}, "work_function_eV": 3.66, "largest_move_of_a_slab_atom_Å": 0.54, "the_last_copy_is_bonded": "Al to 2 Al and 2 Co", "the_last_copy's_wavenumbers_cm-1": "198 225 297 360 363 427 526 569 674 1231 1396 1401 2946 2992 3085", "structure_Å": "Al 4.15 2.39 1.94; C 4.42 3.73 3.47; Al 4.88 6.90 1.81; C 4.67 6.72 3.80; Al 3.17 4.78 1.87; C 1.80 5.53 3.07; Al -3.44 9.16 1.89; C -3.24 9.04 3.90; Al -0.73 2.41 1.84; C 0.39 2.94 3.54; Al 7.92 4.94 1.90; C 7.61 5.25 3.85; Al 1.87 8.94 1.89; C 2.48 8.81 3.79; Al 6.76 1.98 2.19; C 7.08 2.15 4.20; Al -0.13 7.07 1.91; C -0.33 7.49 3.88; Al 1.69 2.21 1.87; C 2.89 1.30 3.32"}}], "denser_layers": "With 11 copies PET-MAD's relaxations left no such layer: a copy broke up (36 starts); a copy rose out of contact with the slab (24 starts); two copies came within bonding distance (4 starts). DFT didn't try that count. Beyond 8 in the cell further copies bind over 3.5 eV more weakly than a lone one in rev-vdW-DF2, so those rows are forced packings. A real layer may saturate well before that.", "lower_structures": ["In rev-vdW-DF2, with 10 in the cell, a start in which a copy rose out of contact with the slab ended 1.44 eV a cell lower, so that layer is at best metastable."], "whether_the_methods_agree_on_further_copies": {"margin_eV": 0.05, "on_each_member's_sign": {"agree": 8, "disagree": 2}, "on_each_pair's_order": {"agree": 37, "disagree": 2, "too_close_to_tell": 6}}, "doubts": ["Some of these results are doubtful; see the notes after them."], "notes_on_the_results": {"doubts": ["The layer of 5 had the program's warning on its electronic state: unconfirmed nonmagnetic state."]}, "run_times": ["a search for a fragment's layers with the learned potential PET-MAD (119 atoms): 3,109 s on 16 vCPUs (AMD EPYC).", "anneals by molecular dynamics, and relaxations with a learned potential, and not DFT, 10 runs (69 to 114 atoms): 92 to 130 s each on one shared H100.", "relaxations with a learned potential, and not DFT, 10 runs (69 to 114 atoms): 1 to 5 s each on one shared H100.", "rev-vdW-DF2 relaxation of a slab in our DFT code, 38 runs (64 to 114 atoms): 17 to 277 s each on 16 vCPUs (AMD EPYC).", "rev-vdW-DF2 single point on a slab in our DFT code, with a search for lower electronic states, 12 runs (64 to 114 atoms): 11 to 1,122 s each on 16 vCPUs (AMD EPYC).", "r²SCAN+rVV10 single point on a slab in our DFT code, with a search for lower electronic states, 11 runs (64 to 114 atoms): 66 to 145 s each on 16 vCPUs (AMD EPYC).", "optB88-vdW single point on a slab in our DFT code, with a search for lower electronic states, 11 runs (64 to 114 atoms): 23 to 54 s each on 16 vCPUs (AMD EPYC).", "RPBE single point on a slab in our DFT code, with a search for lower electronic states, 11 runs (64 to 114 atoms): 18 to 44 s each on 16 vCPUs (AMD EPYC, Intel Xeon).", "rev-vdW-DF2 force constants of an adsorbate by finite differences in our DFT code, 10 runs (69 to 114 atoms): 226 to 422 s each on 16 vCPUs (AMD EPYC)."]}